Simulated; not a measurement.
{"step": "CH3CH2CH2* → CH3CH2CH* + H*", "face": "HfSi(210)", "about": "Part of a network of reactions for the thermal atomic layer deposition of HfSi on itself. The slab was cut from the crystal at rev-vdW-DF2's lattice (a = 6.878, b = 3.778, c = 5.234 Å), and is 6.0 Å thick, with its lowest 42% of atoms held and Si outermost. In rev-vdW-DF2 it had the lowest surface energy of 39 endings of 9 low-index faces that aren't polar, each in its smallest cell, at chemical potentials midway between those of the film's equilibria with its two neighbouring solids. In rev-vdW-DF2's tests of this slab with Cl, CO and an adatom, a finer k-mesh than the energies' moved an energy of adsorption by up to 0.004 eV (0.2%), a wider cell (where the site was the same) by 0.009 eV (0.5%), and more held layers by 0.07 eV (4.1%), where the percentages are of those energies' mean size.", "method": "Plane-wave PAW DFT in our DFT code. rev-vdW-DF2 made the structures and vibrations, from starts that learned potentials proposed, and r²SCAN+rVV10, optB88-vdW and RPBE are single points on those structures. optB88-vdW is close kin to rev-vdW-DF2, so their agreement shows little, and RPBE has no dispersion, so it binds large fragments too weakly. A star marks what is adsorbed. Each fragment is alone in its cell on a clean face, where a film that grows is crowded and rough. Energies are electronic, with no zero-point energy unless they say so. The slab is Hf24Si24, with its lowest 20 atoms held, in a cell of 1.07 nm² by 22.5 Å, with a dipole correction. Its k-mesh is 2×2 shifted for structures and 3×3 for energies, which are extrapolated from a Gaussian smearing of 0.2 eV. Each energy had a search for lower electronic states. rev-vdW-DF2's also tested for a magnet, and the other methods have spin only where it found one. Wavenumbers are with the slab held still, so by the reduced mass the stretch of a bond to one of its atoms is too low, by up to about half where that atom is much the lighter. Reactants and products are each at their lowest found, and apart, from runs that aren't among those timed here. Atoms count as bonded within 1.22 times the sum of their covalent radii plus 0.1 Å, and hollows of different stacking aren't told apart.", "search": "The learned potential PET-MAD began 18 scans and 40 guesses with the bonds half made, and refined the lowest, which it also tried at 24 other places. Another learned potential climbed from 32 copies of the lowest tops. DFT tried 3 of the lowest paths, and a lower one may exist. Moves between sites and conformers are taken to be faster than the step. One calculator jumped between all these structures, which is the likely cause of any warning on its trajectory's energy.", "known_errors": ["Against 15 barriers of small molecules on Ru, Rh, Ir and NiAl, derived from measurements (three are those of functionals that match molecular beams, one of them RPBE), the mean absolute error was 0.41 eV (46% of the mean size) in rev-vdW-DF2, 0.50 (55%) in r²SCAN+rVV10, 0.35 (39%) in optB88-vdW and 0.16 (18%) in RPBE. On average rev-vdW-DF2 put the 7 from the gas 0.56 eV (77%) too low, the 5 splittings on the surface 0.29 eV (31%) too low and the 3 recombinations 0.28 eV (22%) too high. In rev-vdW-DF2, 29 differences between them of over 0.2 eV (0.87 on average) were 58% off, and 86% had the right sign. So rev-vdW-DF2 missed our pass mark (0.2 eV and 25%, with differences under 50% off and 85% right in sign). RPBE met it. Trends between faces are barely tested. No measured case had a halogen, a precursor or a large ligand, or was on Mo or a silicide.", "A random 162 steps were searched again on PET-MAD alone, about three times as hard and from another seed. In rev-vdW-DF2 its top was over 0.1 eV lower (about 14% of a typical barrier) in 24, and that much higher in 11. Only 10 of the lower ones were converged saddles that lead to the products, and those were at most 0.5 eV lower.", "As a test of the program alone, VASP made r²SCAN+rVV10 single points on the same structures for 1099 steps of smaller fragments without spin. Its barriers differed from our DFT code's by a mean 0.004 eV (0.6% of their mean size), and by at most 0.03."], "outcome": "The top is a saddle that was converged on DFT's forces, with a negative curvature along its mode. DFT relaxations from its two sides gave the structures before and after it. Those could stop at 0.05 eV/Å, so either may be a shelf and no true minimum.", "top_above_the_reactants_eV": {"rev-vdW-DF2": 0.67, "r²SCAN+rVV10": 0.66, "optB88-vdW": 0.78, "RPBE": 0.91, "range": "0.25 eV, 33% of their mean size (0.12 eV without RPBE)"}, "reaction_energy_eV": {"rev-vdW-DF2": -0.39, "r²SCAN+rVV10": -0.43, "optB88-vdW": -0.32, "RPBE": -0.1, "range": "0.33 eV, 106% of their mean size (0.11 eV without RPBE)", "signs": "agree"}, "rates": {"about": "By transition-state theory, at kT/h over the highest in free energy of the top and the two sides, with no tunnelling, diffusion or count of equivalent paths. Where two fragments meet, a constant is per site, and is to be multiplied by both coverages. The adsorbate's atoms vibrate harmonically on a rigid slab, with imaginary modes and those under 50 cm⁻¹ raised to that, which understates the entropy of what is loosely bound.", "°C": [200, 300, 400], "forward": {"rev-vdW-DF2_zero_point_change_to_the_top_eV": -0.16, "rev-vdW-DF2_prefactor_over_the_top_at_300_°C_per_s": "2.7e+12", "log10_rate_constant_per_s": {"rev-vdW-DF2": [6.9, 7.9, 8.6], "r²SCAN+rVV10": [7.0, 8.0, 8.7], "optB88-vdW": [5.7, 6.9, 7.8], "RPBE": [4.3, 5.8, 6.8], "range": [2.7, 2.2, 1.9], "range_without_RPBE": [1.3, 1.1, 0.9]}}, "backward": {"rev-vdW-DF2_zero_point_change_to_the_top_eV": -0.02, "rev-vdW-DF2_prefactor_over_the_top_at_300_°C_per_s": "1.2e+13", "log10_rate_constant_per_s": {"rev-vdW-DF2": [1.9, 3.9, 5.3], "r²SCAN+rVV10": [1.6, 3.7, 5.1], "optB88-vdW": [1.5, 3.6, 5.0], "RPBE": [2.4, 4.3, 5.7], "range": [0.9, 0.7, 0.7], "range_without_RPBE": [0.4, 0.3, 0.3]}}}, "in_rev-vdW-DF2": {"apart": {"CH3CH2CH2*": "C to 1 Hf and 1 Si; H to 1 Hf", "CH3CH2CH*": "C to 2 Hf and 1 Si; H to 1 Hf (×2); C to 1 Hf", "H*": "H to 2 Hf"}, "along_the_path": {"before": {"eV_against_the_top_on_the_structures_mesh": -0.67, "parting_C1–H3_Å": 1.13, "bonded": "C to 2 Hf and 1 Si; H to 1 Hf (×2); C to 1 Hf"}, "top": {"eV_against_the_top_on_the_structures_mesh": 0.0, "parting_C1–H3_Å": 1.62, "bonded": "C to 2 Hf and 1 Si; H to 2 Hf; C to 1 Hf; H to 1 Hf"}, "after": {"eV_against_the_top_on_the_structures_mesh": -1.05, "parting_C1–H3_Å": 2.93, "bonded": "C to 2 Hf and 1 Si; H to 1 Hf (×2); H to 2 Hf; C to 1 Hf"}}, "at_the_top": {"bonds_to_the_slab_Å": {"C1–Si(s)": [1.91], "C1–Hf(s)": [2.43, 2.6], "H3–Hf(s)": [2.05, 2.06], "C4–Hf(s)": [2.73], "H6–Hf(s)": [2.21]}, "own_bonds_Å": {"C1–C4": 1.53, "C4–H6": 1.14, "C4–C7": 1.53}, "bader_charge_e": -1.22, "bader_charges_e": {"C1": -1.0, "C4": 0.02, "C7": 0.03}, "work_function_eV": {"clean": 4.4, "with_it": 3.79}, "d_band_centre_of_the_bonded_atoms_when_clean_eV": 1.42, "largest_move_of_a_slab_atom_Å": 0.22, "wavenumbers_cm-1": "834i 72 82 164 226 260 277 372 609 695 743 884 990 1032 1036 1094 1149 1234 1276 1291 1364 1435 1443 1490 2529 2816 2934 2941 3011 3019", "structure_Å": "C1 0.00 0.00 1.11; H2 0.10 1.05 1.47; H3 -1.41 0.31 0.37; C4 -0.59 -0.90 2.20; H5 0.23 -1.31 2.81; H6 -1.07 -1.85 1.79; C7 -1.65 -0.21 3.06; H8 -1.20 0.63 3.61; H9 -2.48 0.17 2.46; H10 -2.06 -0.92 3.80; Hf(s) -0.46 1.62 -0.88; Hf(s) -1.07 -1.58 -0.40; Si(s) 1.47 -0.62 0.05"}}, "run_times": ["a search for a fragment's poses with the learned potential PET-MAD (58 atoms): 332 s on 16 vCPUs (AMD EPYC).", "a search for a step's saddles with the learned potential PET-MAD (58 atoms): 1,223 s on 16 vCPUs (AMD EPYC).", "rev-vdW-DF2 search for a saddle and its ends in our DFT code, with the learned potential PET-MAD choosing the steps (58 atoms): 1,232 s on 16 vCPUs (AMD EPYC).", "rev-vdW-DF2 relaxation of a slab in our DFT code (48 atoms): 69 s on 16 vCPUs (Intel Xeon).", "rev-vdW-DF2 single point on a slab in our DFT code, with a search for lower electronic states, 3 runs (48 to 58 atoms): 25 to 379 s each on 16 vCPUs (Intel Xeon).", "r²SCAN+rVV10 single point on a slab in our DFT code, with a search for lower electronic states, 2 runs (48 to 58 atoms): 90 to 217 s each on 16 vCPUs (AMD EPYC, Intel Xeon).", "optB88-vdW single point on a slab in our DFT code, with a search for lower electronic states, 2 runs (48 to 58 atoms): 50 to 63 s each on 16 vCPUs (AMD EPYC, Intel Xeon).", "RPBE single point on a slab in our DFT code, with a search for lower electronic states, 2 runs (48 to 58 atoms): 24 to 28 s each on 16 vCPUs (AMD EPYC).", "searches for saddles and their ends with a learned potential, and not DFT (58 atoms): 17 s on one shared H100.", "rev-vdW-DF2 force constants of an adsorbate by finite differences in our DFT code, 2 runs (58 atoms): 458 to 591 s each on 16 vCPUs (AMD EPYC, Intel Xeon)."]}